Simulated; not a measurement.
{"material": "amorphous SiO₂/largely crystalline HfO₂ with an oxide layer of 75% V and 25% Dy", "family": "dipole layers between amorphous silica and largely crystalline hafnia", "design": {"dopant": "V", "codopant": "Dy", "share": 25}, "added_cations_1e14_per_cm2": {"Dy": 1.81, "V": 5.44}, "method": "Learned potentials made this structure. NEP89 quenched the two films, and PET-MAD relaxed them, and then, with every mass set to 25 u, melted the middle of the stack at 5000 K, held it at 3200 K for 4.5 ps, cooled it to 1400 K in 9 ps and then to 100 K, and relaxed it. r²SCAN in our DFT code at 500 eV (PAW, Γ point, dipole correction) then relaxed it for up to 12 steps, towards 0.12 eV/Å. Atoms tagged 0 stayed where the potentials put them, and those tagged 2 moved as one body. The undoped stacks' and crystalline oxides' values were calculated beforehand in our DFT code, with the same PAW files. A threshold shift is the vacuum step of a blank, which is the same stack with a layer of HfO₂, less this stack's. The learned potential is poor for open 4f shells, so it melted Y in place of Dy, and only the DFT relaxation tells the two apart. There Dy is trivalent, with its 4f electrons held in the core, so their levels are left out of the gap.", "check_against_measurements": "This method missed its check: for six elements, differences between mean shifts were 0.32 V off, where 0.25 was allowed and predicting no change gives 0.44. That supports a large change's direction, and not its size. The other quantities are unchecked. Measured with Dy alone, in other stacks: about −0.25 V from a 1 nm cap, of which an unknown share reached the interface (Van Elshocht et al., Journal of Vacuum Science and Technology B 27, 209, 2009). No measured shift was compared for V.", "limits": "There is no silicon channel, gate metal or fixed charge, and the layer was put at the interface by hand. The potentials have no explicit long-range electrostatics. PET-MAD's energies favour large dipoles more than r²SCAN's do, so it probably exaggerates differences between layers. The slab's free faces can set its gap. The melt's height is fixed by an assumed volume for each oxide, which the added thickness mostly repeats.", "note": "This is one small glass. Its step scatters from glass to glass by 0.6 to 1.2 V, depending on the layer, so only the mean of many is a prediction. A state's shares are as our DFT code divides it among the atoms, and another division would give other shares.", "caution": "Some of these results are doubtful; see the notes after them.", "zero_of_the_shifts": "The blank only adds HfO₂ to HfO₂, which should shift nothing, yet its vacuum step lies 0.26 ± 0.05 V from that of the stack with no layer, for an unknown cause. So the zero of these shifts is unsure by about that much, and those from the blank were mostly more negative than the measured ones. This layer's mean shift is negative from the blank and positive from the stack with no layer, so the calculation doesn't show which way it moves a threshold.", "threshold_shift_of_all_cells_V": {"mean": -0.246, "standard_error": 0.07, "cells": 124, "mean_from_the_stack_with_no_layer": 0.017}, "r2SCAN": {"vacuum_step_hafnia_less_silica_eV": -1.47, "slab_gap_eV": 1.936, "highest_filled_state_shares": {"O": 0.93, "Si": 0.0, "Hf": 0.05, "V": 0.02, "Dy": 0.0}, "lowest_empty_state_shares": {"O": 0.24, "Si": 0.0, "Hf": 0.04, "V": 0.72, "Dy": 0.0}, "threshold_shift_V": -0.36, "largest_force_left_eV_per_angstrom": 0.08, "dopants": {"Dy": {"effective_coordination_number": 5.11, "oxygen_bond_angstrom": 2.235, "share_of_its_oxygens_on_Si": 0.18, "share_of_its_oxygens_on_Hf": 0.55}, "V": {"effective_coordination_number": 3.96, "oxygen_bond_angstrom": 1.72, "share_of_its_oxygens_on_Si": 0.17, "share_of_its_oxygens_on_Hf": 0.57}}, "Si_O_Si_bridges": 45, "oxygens_on_one_Si": 6, "O_O_bonds": 0}, "structure_from_the_learned_potentials": {"cell_angstrom": [10.5, 10.5, 30.0], "elements": "O O Si O O Si O O O O Si Si O Si O O Si Si Si O Si O O O Si Si O O O O Si Si O O O O Si O O O O O Si O Si Si O Si O O O O Si O O O O O O O O Si O Si Si Si O O Si O O O O O Hf O O O O O O Hf Hf Hf Hf O Hf Hf O O O O O O O Hf O Hf O O O O O O Hf O Hf Hf O O Hf O Hf O O O O O Hf Hf Hf O O Hf O O O Hf O O O Hf Hf O O Hf O O O O Hf Hf O O V O O O O O Dy V O V V O O O O O O V O O O V O O Dy O", "tags": "10011100110111100111001010010100011010000001010000110001011001111111010121122121211112211111222221211221122211222122111111112222111221221211222211111111111111111111111111", "positions_angstrom": [[10.196, 6.827, 12.285], [4.109, 6.675, 7.498], [1.584, 4.051, 8.021], [9.563, 9.344, 12.161], [7.503, 5.281, 10.957], [1.225, 4.265, 11.063], [2.352, 7.379, 5.745], [8.678, 5.124, 7.638], [3.746, 1.758, 10.276], [8.684, 3.242, 9.682], [1.629, 8.667, 6.466], [0.339, 8.29, 12.063], [4.902, 0.243, 16.464], [1.586, 9.306, 9.495], [6.845, 9.913, 12.432], [1.655, 8.47, 8.092], [7.398, 9.168, 8.554], [2.486, 9.931, 13.285], [8.028, 9.137, 11.636], [3.925, 3.613, 12.38], [3.836, 0.393, 6.323], [2.869, 3.189, 7.553], [4.015, 5.926, 13.694], [0.127, 3.354, 7.857], [3.697, 5.25, 12.306], [7.943, 5.652, 6.274], [7.91, 9.407, 5.454], [0.93, 0.32, 9.709], [6.96, 10.434, 7.634], [0.882, 8.314, 10.534], [5.672, 6.67, 7.918], [6.789, 10.482, 6.014], [5.194, 10.15, 5.773], [3.127, 9.596, 9.84], [4.049, 9.749, 12.709], [5.534, 3.272, 6.68], [0.905, 1.209, 11.105], [0.074, 8.82, 5.978], [6.182, 8.06, 8.614], [6.534, 6.389, 6.587], [7.602, 4.289, 5.402], [2.514, 9.981, 6.071], [3.943, 3.288, 6.324], [5.397, 10.343, 10.345], [9.007, 8.393, 6.18], [5.368, 10.415, 12.003], [3.984, 0.674, 7.929], [2.973, 6.073, 6.492], [8.116, 2.613, 7.305], [3.692, 1.853, 5.569], [1.554, 2.692, 11.151], [1.585, 4.605, 9.541], [9.042, 3.619, 8.153], [3.614, 4.779, 5.67], [7.008, 1.477, 5.369], [4.764, 5.764, 11.176], [8.846, 6.849, 5.627], [2.103, 5.302, 11.927], [10.117, 4.307, 11.51], [8.65, 8.45, 7.778], [5.913, 5.393, 8.886], [4.08, 0.352, 9.518], [9.836, 1.565, 11.357], [9.109, 3.004, 11.219], [4.643, 2.573, 11.378], [5.996, 4.993, 10.433], [7.679, 7.594, 12.007], [5.735, 3.398, 10.521], [7.038, 2.917, 6.139], [7.949, 9.468, 10.044], [1.665, 5.462, 7.243], [5.322, 1.495, 12.362], [0.425, 5.889, 24.625], [3.416, 2.718, 17.596], [2.897, 4.089, 20.503], [8.065, 7.63, 22.616], [5.344, 0.635, 22.811], [8.699, 3.021, 17.895], [8.109, 2.378, 24.57], [1.161, 0.38, 18.55], [0.419, 2.389, 24.63], [5.228, 9.337, 19.41], [2.639, 7.642, 20.514], [7.532, 4.322, 16.87], [5.41, 5.989, 19.041], [0.418, 9.392, 24.631], [6.817, 4.13, 24.198], [7.717, 7.64, 20.565], [9.198, 9.31, 20.904], [3.952, 7.68, 18.967], [7.3, 4.977, 18.734], [3.81, 0.463, 18.9], [8.065, 4.127, 22.612], [8.109, 9.375, 24.576], [5.344, 4.135, 22.808], [1.567, 7.64, 24.202], [0.094, 0.637, 22.814], [2.455, 0.672, 20.42], [2.815, 7.646, 22.615], [3.943, 2.243, 20.906], [1.035, 7.479, 19.284], [8.065, 0.626, 22.618], [5.344, 7.638, 22.809], [6.718, 2.557, 20.346], [5.149, 2.173, 19.034], [0.092, 7.639, 22.815], [4.229, 2.385, 23.097], [6.815, 7.63, 24.2], [6.629, 9.383, 20.905], [1.364, 5.724, 20.938], [1.565, 0.64, 24.205], [8.114, 5.874, 24.571], [9.48, 2.384, 23.099], [6.676, 5.898, 20.818], [5.668, 2.383, 24.625], [2.86, 9.391, 24.575], [4.62, 4.124, 19.384], [2.063, 4.811, 18.752], [8.004, 4.15, 20.43], [10.445, 9.298, 19.187], [10.218, 2.19, 18.877], [0.86, 2.618, 17.143], [3.925, 9.362, 20.978], [7.792, 0.642, 20.476], [2.816, 4.138, 22.611], [2.865, 5.89, 24.566], [2.863, 2.393, 24.573], [9.482, 5.884, 23.098], [1.49, 2.46, 20.167], [9.18, 2.287, 20.879], [3.891, 5.957, 20.931], [9.478, 9.386, 23.102], [6.814, 0.63, 24.202], [6.088, 2.632, 17.179], [5.672, 5.883, 24.622], [4.232, 5.886, 23.093], [9.276, 6.048, 20.963], [0.094, 4.134, 22.814], [9.049, 7.506, 18.981], [1.406, 9.461, 20.662], [1.57, 4.137, 24.2], [4.228, 9.387, 23.1], [5.667, 9.383, 24.628], [2.815, 0.644, 22.618], [8.57, 6.097, 12.163], [10.049, 4.246, 19.576], [6.53, 4.0, 14.888], [8.901, 3.228, 15.168], [6.355, 0.487, 19.0], [10.214, 8.574, 17.049], [4.449, 4.715, 15.33], [9.468, 7.059, 17.308], [8.238, 5.489, 13.581], [2.091, 3.806, 17.348], [5.577, 1.604, 15.8], [4.273, 2.379, 15.124], [8.275, 6.238, 16.39], [6.464, 7.797, 18.926], [7.995, 2.958, 12.397], [0.034, 5.83, 17.671], [1.568, 8.577, 13.076], [0.15, 5.876, 19.734], [6.979, 1.405, 14.696], [2.427, 10.413, 14.81], [5.533, 5.438, 17.062], [7.675, 2.949, 14.152], [2.351, 4.674, 15.969], [1.698, 0.448, 12.269], [2.621, 0.726, 16.758], [9.138, 0.447, 18.972]]}, "structure_after_r2SCAN": {"cell_angstrom": [10.5, 10.5, 30.0], "elements": "O O Si O O Si O O O O Si Si O Si O O Si Si Si O Si O O O Si Si O O O O Si Si O O O O Si O O O O O Si O Si Si O Si O O O O Si O O O O O O O O Si O Si Si Si O O Si O O O O O Hf O O O O O O Hf Hf Hf Hf O Hf Hf O O O O O O O Hf O Hf O O O O O O Hf O Hf Hf O O Hf O Hf O O O O O Hf Hf Hf O O Hf O O O Hf O O O Hf Hf O O Hf O O O O Hf Hf O O V O O O O O Dy V O V V O O O O O O V O O O V O O Dy O", "tags": "10011100110111100111001010010100011010000001010000110001011001111111010121122121211112211111222221211221122211222122111111112222111221221211222211111111111111111111111111", "positions_angstrom": [[10.247, 6.719, 12.262], [4.109, 6.675, 7.498], [1.584, 4.051, 8.021], [9.616, 9.25, 12.155], [7.524, 5.112, 10.961], [1.28, 4.203, 11.083], [2.352, 7.379, 5.745], [8.678, 5.124, 7.638], [3.772, 1.645, 10.33], [8.728, 3.18, 9.675], [1.629, 8.667, 6.466], [0.374, 8.178, 12.016], [4.959, -0.309, 16.332], [1.624, 9.267, 9.495], [6.893, 9.746, 12.38], [1.655, 8.47, 8.092], [7.398, 9.168, 8.554], [2.566, 9.78, 13.194], [8.106, 9.047, 11.564], [4.05, 3.489, 12.445], [3.836, 0.393, 6.323], [2.869, 3.189, 7.553], [4.079, 5.71, 13.81], [0.127, 3.354, 7.857], [3.774, 5.128, 12.375], [7.943, 5.652, 6.274], [7.91, 9.407, 5.454], [1.015, 0.292, 9.704], [6.96, 10.434, 7.634], [0.877, 8.257, 10.48], [5.672, 6.67, 7.918], [6.789, 10.482, 6.014], [5.194, 10.15, 5.773], [3.177, 9.514, 9.83], [4.126, 9.665, 12.62], [5.534, 3.272, 6.68], [0.989, 1.155, 11.108], [0.074, 8.82, 5.978], [6.182, 8.06, 8.614], [6.534, 6.389, 6.587], [7.602, 4.289, 5.402], [2.514, 9.981, 6.071], [3.943, 3.288, 6.324], [5.462, 10.276, 10.267], [9.007, 8.393, 6.18], [5.453, 10.311, 11.924], [3.984, 0.674, 7.929], [2.973, 6.073, 6.492], [8.116, 2.613, 7.305], [3.692, 1.853, 5.569], [1.629, 2.638, 11.18], [1.607, 4.562, 9.558], [9.042, 3.619, 8.153], [3.614, 4.779, 5.67], [7.008, 1.477, 5.369], [4.822, 5.672, 11.244], [8.846, 6.849, 5.627], [2.191, 5.189, 11.966], [10.161, 4.23, 11.519], [8.65, 8.45, 7.778], [5.913, 5.393, 8.886], [4.111, 0.285, 9.499], [9.918, 1.497, 11.346], [9.169, 2.922, 11.2], [4.72, 2.474, 11.372], [6.013, 4.922, 10.417], [7.786, 7.478, 11.746], [5.722, 3.328, 10.446], [7.038, 2.917, 6.139], [8.016, 9.503, 10.009], [1.665, 5.462, 7.243], [5.478, 1.393, 12.298], [0.572, 5.041, 24.586], [3.564, 1.919, 17.559], [3.069, 3.226, 20.476], [8.213, 6.783, 22.577], [5.492, -0.213, 22.772], [8.849, 2.295, 17.911], [8.257, 1.531, 24.532], [1.264, -0.4, 18.553], [0.567, 1.542, 24.591], [5.332, 8.508, 19.392], [2.741, 6.798, 20.492], [7.701, 3.66, 16.875], [5.509, 5.164, 19.068], [0.565, 8.544, 24.593], [6.965, 3.282, 24.159], [7.838, 6.83, 20.524], [9.333, 8.498, 20.891], [4.006, 6.861, 18.935], [7.46, 4.26, 18.732], [3.925, -0.379, 18.841], [8.213, 3.28, 22.574], [8.257, 8.528, 24.538], [5.492, 3.287, 22.769], [1.715, 6.793, 24.164], [0.242, -0.211, 22.775], [2.607, -0.161, 20.398], [2.963, 6.798, 22.577], [4.107, 1.376, 20.862], [1.043, 6.615, 19.373], [8.213, -0.221, 22.579], [5.492, 6.79, 22.771], [6.861, 1.727, 20.262], [5.298, 1.333, 18.932], [0.24, 6.792, 22.777], [4.377, 1.538, 23.058], [6.963, 6.783, 24.162], [6.752, 8.56, 20.876], [1.589, 4.835, 20.958], [1.713, -0.208, 24.167], [8.262, 5.027, 24.532], [9.628, 1.536, 23.061], [6.836, 5.058, 20.836], [5.816, 1.535, 24.586], [3.008, 8.544, 24.537], [4.782, 3.268, 19.363], [2.209, 4.005, 18.729], [8.125, 3.306, 20.384], [10.566, 8.506, 19.162], [10.346, 1.377, 18.858], [1.021, 1.844, 17.119], [4.049, 8.528, 20.954], [7.918, -0.195, 20.441], [2.964, 3.29, 22.573], [3.013, 5.042, 24.527], [3.01, 1.545, 24.535], [9.63, 5.036, 23.06], [1.659, 1.633, 20.145], [9.304, 1.41, 20.86], [4.069, 5.128, 20.886], [9.626, 8.539, 23.064], [6.962, -0.218, 24.164], [6.276, 1.944, 17.156], [5.82, 5.036, 24.583], [4.38, 5.039, 23.055], [9.452, 5.3, 20.848], [0.242, 3.287, 22.775], [9.001, 7.012, 18.811], [1.55, 8.625, 20.611], [1.718, 3.29, 24.162], [4.376, 8.539, 23.062], [5.815, 8.535, 24.59], [2.963, -0.204, 22.58], [8.618, 5.98, 12.112], [10.217, 3.328, 19.707], [6.715, 3.527, 14.862], [9.042, 2.711, 15.121], [6.476, -0.358, 18.951], [10.561, 7.724, 17.018], [4.6, 4.242, 15.227], [9.616, 6.336, 17.315], [8.194, 5.551, 13.562], [2.26, 3.03, 17.303], [5.698, 1.047, 15.719], [4.506, 1.95, 15.028], [8.441, 5.57, 16.337], [6.516, 6.95, 18.95], [8.061, 2.816, 12.382], [-0.026, 4.965, 17.857], [1.664, 8.428, 12.955], [0.348, 4.946, 19.769], [7.111, 0.893, 14.607], [2.507, 10.139, 14.74], [5.65, 4.694, 17.072], [7.801, 2.451, 14.106], [2.532, 3.937, 15.954], [1.757, 0.358, 12.264], [2.672, -0.007, 16.798], [9.251, -0.364, 18.93]]}, "notes_on_the_results": {"known_limit": "Where our DFT code holds a lanthanide's 4f shell in the core, it uses pslibrary's PAW files with an added f projector. That projector was set by agreement with VASP, so a repeat in VASP isn't wholly independent. "}, "run_times": ["melt and quench of 2 cells with the learned potential PET-MAD, 64 runs (170 atoms): 2,067 to 5,485 s each on 4 vCPUs (AMD EPYC, Intel Xeon).", "r²SCAN relaxation in our DFT code, 127 runs (170 atoms): 118 to 1,572 s each on 16 vCPUs (AMD EPYC, Intel Xeon).", "HSE06 single point in our DFT code, 4 runs (170 atoms): 917 to 1,765 s each on 16 vCPUs (AMD EPYC, Intel Xeon)."]}